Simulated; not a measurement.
{"formula": "Al2SiO5", "space_group": "Pnnm", "property": "point defect", "of": {"defect": "Cl on O's site", "site": ["O", "4g", 0.4247, 0.6376, 0]}, "method": {"name": "r²SCAN supercell at one k-point, searched from several starting structures in PBEsol, corrected for its size, and set against HSE06's band edges", "program": "VASP 6.6.1, with our DFT code for the band edges and the permittivity, and pydefect 0.10.1 for the correction", "known_error": "Twenty donors' levels were 0.15 eV from measured ones on average, but the seven deeper than 0.1 eV were 0.4 off and the worst 1.4; formation energies were 0.5 eV off for Schottky and Frenkel pairs, nearly all in halides, and a like calculation of neutral oxygen vacancies was 0.8 eV off."}, "notes": ["The remaining notes are on the crystal's structure and ground state.", "The gap in r²SCAN is typically 20 to 30% too narrow, by our tests."], "caution": "Some of these results are doubtful; see the notes after them.", "values": {"host_band_gap_eV": 6.83, "stable_charges": [1, -1], "transition_levels": [{"charges": "+1/-1", "above_valence_band_eV": 4.69, "below_conduction_band_eV": 2.14}], "formation_energy_with_fermi_level_at_valence_band_top_eV": {"+1": -1.86, "0": 3.68, "-1": 7.51}, "formation_energy_with_fermi_level_in_mid_gap_eV": 1.55, "growth_for_these_energies": {"favours_the_defect": "most", "chemical_potentials_from_elements_at_0_K_eV": {"Cl": -1.89, "O": -4.54}, "in_equilibrium_with": ["elemental Si", "solid AlCl₃ from the Materials Project", "solid AlOCl from the Materials Project"]}}, "structure": {"cell": {"a": 7.791, "b": 7.897, "c": 5.558}, "sites": [["Al", "4e", 0, 0, 0.2418], ["Al", "4g", 0.1297, 0.3612, 0], ["Si", "4g", 0.2462, 0.7484, 0], ["O", "4g", 0.0773, 0.1371, 0], ["O", "4g", 0.1029, 0.5999, 0], ["O", "4g", 0.4247, 0.6376, 0], ["O", "8h", 0.2298, 0.8666, 0.2396]], "relaxed_in": "r²SCAN", "starting_structure": "a measured one from the Crystallography Open Database"}, "ground_state": {"method": "r²SCAN", "program": "our DFT code", "energy_above_hull_meV_per_atom": 0, "magnetic_order": "none"}, "notes_on_the_results": {"notes": ["Charges from +1 to −1 were calculated, in a supercell of 64 atoms whose images lie 9.6 Å apart. There, at one mean-value k-point, away from Γ, VASP relaxed 14 defect structures with PBEsol, and then, with r²SCAN, the best at each charge that the defect held. A relaxation stops, often at its first step in the second functional, once it is predicted to gain under 4 meV more in the first or 8 meV in the second, and that gain is counted. One that runs out of steps may have up to 50 meV left. The size correction (after Kumagai and Oba) uses a static permittivity of 5.4 to 8.6 by axis. Of three sites it is on the one that is lowest at a charge of +1, by 0.17 and 0.63 eV in PBEsol. Its other charges were started only there, and on another site its levels may differ. Of the four sites that O has, only three were calculated.", "Aligned by the mean electrostatic potential, HSE06's valence-band top lies 0.91 eV below r²SCAN's, and its conduction-band bottom 0.24 eV above r²SCAN's, whose gap is 5.68 eV with the supercell's settings. Unless it is said below, a deep level stays put while those edges move, so its depth changes by that edge's shift.", "The level (+1/−1) takes more than one electron at once (negative U), and there the charge 0 lies 0.86 eV higher.", "At a charge of +1, it has 1 Si at 2.26 Å, 2 Al at 2.36 Å and 4 O at 2.74 Å, where O had 1 Si at 1.64 Å, 2 Al at 1.89 Å and 4 O at 2.71 to 2.78 Å, and lies 0.6 Å off the site. At a charge of −1, it has 1 Si at 2.44 Å, 4 O at 2.80 to 2.93 Å and 2 Al at 3.02 Å, where O had 1 Si at 1.64 Å, 2 Al at 1.89 Å and 2 O at 2.71 Å (of which 2 Al are now 3.75 Å away), and lies 2.5 Å off the site.", "Cl₂ and O₂ are taken as no richer than at 1000 K and 1 bar, and all else is at 0 K. With the Fermi level less than 1.86 eV above the valence-band top its energy is below zero, so it would form until it had pushed the Fermi level back.", "At a charge of −1 it has moved so far that it is really an interstitial beside a vacancy. Only the nearest neighbours are listed, so longer bonds may be left out. HSE06 often makes so wide a gap too narrow, by a few tenths of an eV or, in the widest, by over 2 eV, so levels may lie further from one edge or both than is given, and one just inside the true gap may be missed. The edges' error also passes into the formation energies of charged states, and of those with a shallow or localised carrier.", "Another form of this crystal is 2 meV per atom lower, so this one may be unstable to a distortion that this supercell can't hold."]}, "run_times": {"this_property": ["Our DFT code, r²SCAN single point (32 atoms, 24 k-points): 11 s on 4 vCPUs (AMD EPYC).", "Our DFT code, HSE06 single point (32 atoms, 16 k-points): 43 s on 16 vCPUs (AMD EPYC).", "Our DFT code, r²SCAN single point with band energies (32 atoms, 54 k-points, bands at 4 k-points): 16 s on 4 vCPUs (AMD EPYC).", "Our DFT code, r²SCAN DFPT Γ-point phonons, permittivity and Born charges with their ground state (32 atoms, 24 k-points, further k-points of its own for the field's response): 50 s on 16 vCPUs (AMD EPYC).", "pydefect, finite-size charge corrections, 13 runs: 2 to 3 s each on 4 vCPUs (AMD EPYC), summing to 31 s.", "Its runs, timed or not, include those on the perfect crystal, and any on an element, but not those behind its hull of competing phases."]}}